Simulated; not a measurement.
{"property": "migration barrier of a dopant or an impurity", "host": "GeO2", "host_structure": "rutile", "guest": "In", "defect": "interstitial In", "charge": 3, "unpaired_electrons": 0, "choice_of_charge": "A rough first look in r²SCAN tried the charges +3 and +1. This one was taken as the lowest of those over part of the gap. It needn't be the stable one at a given Fermi level.", "definition": "The highest point of the lowest path that was found on which the guest can travel without end in at least one direction, counted from the defect's lowest form (a form is a relaxed local minimum), at a fixed charge and spin. As for diffusion in equilibrium, the path needn't pass through that form, though a guest that starts there has to get out of it first. The guest may take a host atom's site while that atom stays beside it (within 3.3 Å for the lowest form, unless the path has a lower one, and about 4.7 Å on the way, or 0.3 Å more in the larger cell). It leaves out the energy to form the defect, and any trapping at others.", "method": "Plane-wave PAW DFT in our DFT code, on the host's r²SCAN lattice, with the supercell fixed and all atoms free. Forms were relaxed from many starts and joined by climbing-image elastic bands, in r²SCAN at 420 eV, in 96 sites with one mean-value k-point. The search then went on from its low forms and hops in 288 sites with one mean-value k-point. In all it took 72 relaxations and 56 bands in r²SCAN. r²SCAN's barrier is from single points on the deciding structures, at 520 eV with 2×2×2 k-points. HSE06's adds to each of those the change from r²SCAN to HSE06 in the 96-site cell, where both relaxed the forms and the bands. HSE06 had no search of its own. The barrier has no spin polarisation. Single points at 420 eV, with the searches' k-points, then tested the lowest form and the highest saddle against r²SCAN's triplet and, if that lay under 2.5 eV above, against a start with opposite spins. Warnings about magnetism can come from those. A charged cell has a uniform background, and no correction, which would nearly cancel in a barrier. There is no zero-point, thermal, spin–orbit or added dispersion term.", "known_errors": "Against measured barriers of interstitials, r²SCAN missed 13 in covalent semiconductors, mostly silicon, by 0.11 eV on average (at worst 0.75 too low); 5 of H, Li and He in TiO₂, SnO₂ and In₂O₃ by 0.42 eV on average (at worst 1.15 too low); and 10 loosely measured ones, most in nitrides, by 0.43 eV on average (at worst 1.15 too low). HSE06 did about as well. None was of a halogen or in HfO₂, ZrO₂ or Al₂O₃, and a measured barrier can include trapping or be along a harder direction. The search can miss a lower form or path. A second one, with other random starts and twice the effort, moved 3 of 97 barriers by over 0.1 eV. VASP, on the same structures, came within 0.02 eV of 18 r²SCAN barriers of closed-shell defects in hosts with a gap, on average, and 0.11 at worst.", "doubts": ["Some of these results are doubtful; see the notes after them."], "migration_barrier_eV": {"r2SCAN": 0.83, "HSE06": 0.89}, "r2SCAN_barrier_is_for_travel": "along [0 0 1]", "directions": {"about": "These are r²SCAN's as relaxed, and those by extent count from form A. Directions and planes are in the conventional cell, and stand for their equivalents, which together may span more dimensions than one path does. All but the lowest had a lighter search, and so are upper bounds.", "r2SCAN_barriers_by_extent_of_travel_eV": {"along [0 0 1]": 0.83, "in all three dimensions": 1.01}}, "path": {"about": "Structures and energies here are r²SCAN's as relaxed, before the final single points, and energies count from form A. A letter stands for all of a form's copies by symmetry, and a hop may be taken either way. Up to five of the lowest forms are listed, with those on the path. Other atoms than those named may lie well off their sites.", "forms": {"A": {"r2SCAN_energy_eV": 0.0, "is": "In 0.8 Å from a site of Ge, with a displaced Ge atom 2.8 Å from it. Nearest to the guest are 3 O at 1.94 to 1.95 Å and 2 O at 2.41 Å."}, "B": {"r2SCAN_energy_eV": 0.14, "is": "In 0.3 Å from a site of Ge, with a displaced Ge atom 3.0 Å from it. Nearest to the guest are 6 O at 1.98 to 2.24 Å."}, "C": {"r2SCAN_energy_eV": 0.65, "is": "In between the sites. Nearest to the guest are 6 O at 1.98 to 2.13 Å."}}, "hops": [{"hop": 1, "between": ["C", "C"], "largest_moves": "In by 1.4 Å", "r2SCAN_energies_along_it_eV": [0.65, 0.73, 0.83, 0.73, 0.65], "is_the_highest": true}], "a_sequence_of_hops_that_repeats": [1], "at_the_highest_saddle": "Nearest to the guest are 4 O at 2.00 Å.", "r2SCAN_top_of_the_lowest_path_found_that_passes_through_A_as_relaxed_eV": 1.01}, "r2SCAN_as_relaxed_by_sites_in_the_supercell_eV": {"96": 0.97, "288": 0.83, "96, for the larger cell's form and saddle": 0.97}, "structures": {"about": "The cells are the host's r²SCAN ones. The atoms are those within 4.5 Å of the guest, in Å from it, as r²SCAN relaxed them. The saddle needn't lie beside the lowest form.", "space_group": "P4_2/mnm (136)", "conventional_cell_ang": [[4.41, 0.0, 0.0], [0.0, 4.41, 0.0], [0.0, 0.0, 2.87]], "supercell_ang": [[8.821, 8.821, 8.609], [8.821, -8.821, -8.609], [-8.821, 8.821, -8.609]], "lowest_form": ["In 0.00 0.00 0.00", "O -1.83 0.62 0.00", "O 0.91 0.10 -1.72", "O 0.91 0.10 1.72", "O -0.94 -1.76 1.35", "O -0.94 -1.76 -1.35", "O 1.14 2.15 0.00", "O 1.39 -2.04 0.00", "Ge -0.20 -2.81 0.00", "O 2.94 0.58 0.00", "Ge -0.11 -0.78 2.91", "Ge -0.11 -0.78 -2.91", "Ge 2.18 1.49 -1.50", "Ge 2.18 1.49 1.50", "O -1.53 0.53 2.81", "O -1.53 0.53 -2.81", "Ge -2.49 1.51 1.45", "Ge -2.49 1.51 -1.45", "O -1.01 2.75 1.43", "O -1.01 2.75 -1.43", "Ge -0.18 3.65 0.00", "O 1.23 -2.16 2.84", "O 1.23 -2.16 -2.84", "O -3.28 -2.07 0.00", "O 1.25 2.34 2.89", "O 1.25 2.34 -2.89", "Ge 2.29 -2.94 -1.48", "Ge 2.29 -2.94 1.48", "O -3.81 0.13 1.45", "O -3.81 0.13 -1.45", "O -3.31 2.39 0.00", "O 3.48 -1.58 1.44", "O 3.48 -1.58 -1.44", "Ge -2.57 -2.94 1.49", "Ge -2.57 -2.94 -1.49", "O -1.65 -3.85 0.00", "O 3.03 0.65 2.92", "O 3.03 0.65 -2.92", "O 0.72 0.08 4.33", "O 0.72 0.08 -4.33", "O 0.58 -4.18 -1.27", "O 0.58 -4.18 1.27", "Ge 4.35 -0.71 0.00"], "highest_saddle": ["In 0.00 0.00 0.00", "O -1.63 0.93 0.68", "O 1.63 -0.93 0.68", "O -0.93 -1.63 -0.68", "O 0.93 1.63 -0.68", "O -1.36 0.79 -1.99", "O 1.36 -0.79 -1.99", "O 0.79 1.36 1.99", "O -0.79 -1.36 1.99", "Ge 2.64 -0.08 -0.74", "Ge 0.08 2.64 0.74", "Ge -0.08 -2.64 0.74", "Ge -2.64 0.08 -0.74", "Ge 2.34 -0.01 2.15", "Ge 0.01 2.34 -2.15", "Ge -0.01 -2.34 -2.15", "Ge -2.34 0.01 2.15", "O 3.16 0.89 0.71", "O 0.89 -3.16 -0.71", "O -3.16 -0.89 0.71", "O -0.89 3.16 -0.71", "O 0.84 1.36 -3.52", "O -0.84 -1.36 -3.52", "O -1.36 0.84 3.52", "O 1.36 -0.84 3.52", "O 3.13 0.88 -2.16", "O 0.88 -3.13 2.16", "O -3.13 -0.88 -2.16", "O -0.88 3.13 2.16", "O 3.72 -1.45 -0.72", "O 1.45 3.72 0.72", "O -1.45 -3.72 0.72", "O -3.72 1.45 -0.72", "Ge 2.18 0.00 -3.55", "Ge 0.00 2.18 3.55", "Ge -2.18 0.00 -3.55", "Ge 0.00 -2.18 3.55", "O -1.37 -3.63 -2.14", "O 3.63 -1.37 2.14", "O 1.37 3.63 -2.14", "O -3.63 1.37 2.14"]}, "notes_on_the_results": {"doubts": ["In r²SCAN a form with the displaced host atom further from the guest, or the host further rearranged, lies up to 0.5 eV below the lowest compact form. It isn't the zero here, so the barrier may be too low by that much, or the defect may break up before it travels."]}, "warnings_in_any_run_including_those_set_aside": {"cutoff_below_recommended": "The cutoff of 420 eV is below the recommended 500 eV.", "neb_end_point": "The last end point is at least 0.403 eV higher than another geometry on the same side of the energy maximum, so the barrier from this end point is underestimated.", "lost_moment": "An atom or the cell lost its initial magnetic moment."}, "run_times": ["a first look at one charge, with several r²SCAN relaxations side by side, in our DFT code (97 atoms): 180 s on 16 vCPUs (AMD EPYC).", "a stretch of the search, which is many r²SCAN relaxations and elastic bands, in our DFT code, 2 runs (97 to 289 atoms): 3,867 to 4,395 s each on 16 vCPUs (AMD EPYC).", "r²SCAN single point, in our DFT code, 2 runs (97 atoms): 18 to 19 s each on 16 vCPUs (AMD EPYC).", "r²SCAN single point, at the higher cutoff and on the finer mesh, in our DFT code, 4 runs (289 atoms): 337 to 425 s each on 16 vCPUs (AMD EPYC).", "relaxations in r²SCAN and then in HSE06, in our DFT code, 2 runs (97 atoms): 80 to 93 s each on 16 vCPUs (AMD EPYC).", "elastic bands in r²SCAN and then in HSE06, with their ends' relaxations, in our DFT code, 2 runs (97 atoms): 331 to 363 s each on 16 vCPUs (AMD EPYC).", "HSE06 single point, in our DFT code (97 atoms): 67 s on 16 vCPUs (AMD EPYC).", "r²SCAN single points that test a closed shell against spin-polarised states, in our DFT code, 3 runs (97 to 289 atoms): 47 to 437 s each on 16 vCPUs (AMD EPYC)."]}